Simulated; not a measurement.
{"formula": "KInP2S7", "space_group": "C2", "property": "effective masses", "method": {"name": "r²SCAN without spin–orbit coupling or phonons, as the bare bands' conductivity masses, averaged over each edge's carriers at 300 K", "program": "The DFT code and BoltzTraP2 26.3.1", "known_error": "In our tests against HSE06 with spin–orbit coupling, r²SCAN's mean masses were 8% off for the electrons of 12 semiconductors and 13% off for the holes of nine, which were mostly too light."}, "notes": ["A carrier's mass is the harmonic mean over directions.", "The distance to the next band is the least at one k-point, among the states within 0.1 eV of the edge.", "The remaining notes are on the crystal's structure and ground state.", "The gap in r²SCAN is typically 20 to 30% too narrow, by our tests."], "values": {"electron_mass_mₑ": 2.2, "electron_masses_by_direction_mₑ": {"along b": 1.2, "at 17° from the normal to the bc plane": 2.2, "at 17° from c": 10}, "electron_density_of_states_mass_mₑ": 3.4, "effective_density_of_conduction_states_at_300_K_per_cm3": 1.6e+20, "conduction_bottom_at": "Γ", "distance_to_the_next_conduction_band_eV": 0.47, "hole_mass_mₑ": 2.0, "hole_masses_by_direction_mₑ": {"along b": 1.1, "at 14° from the normal to the bc plane": 2.0, "at 14° from c": 9.7}, "hole_density_of_states_mass_mₑ": 3.0, "effective_density_of_valence_states_at_300_K_per_cm3": 1.3e+20, "valence_top_at": "Γ", "distance_to_the_next_valence_band_eV": 0.2}, "structure": {"cell": {"a": 8.796, "b": 10.097, "c": 6.415, "beta": 98.08}, "sites": [["K", "2a", 0, 0, 0], ["In", "2b", 0, 0.5846, 0.5], ["P", "4c", 0.2003, 0.2471, 0.586], ["S", "2b", 0, 0.1257, 0.5], ["S", "4c", 0.1493, 0.4095, 0.748], ["S", "4c", 0.1726, 0.6248, 0.2072], ["S", "4c", 0.197, 0.772, 0.6721]], "relaxed_in": "r²SCAN", "starting_structure": "a measured one from the Crystallography Open Database"}, "ground_state": {"method": "r²SCAN", "program": "dft", "energy_above_hull_meV_per_atom": 0, "magnetic_order": "none"}, "run_times": {"this_property": ["r²SCAN single point with band energies (11 atoms, 36 k-points, bands at 63 k-points): 15 s on 4 vCPUs (AMD EPYC).", "r²SCAN single point with band energies, 4 runs (11 atoms, 36 k-points): from 13 s (bands at 285 k-points) to 18 s (bands at 320 k-points) on 16 vCPUs (AMD EPYC), summing to 61 s.", "BoltzTraP2, band interpolation and Boltzmann transport (11 atoms, 4 bands, 583 irreducible k-points): 8 s on 4 vCPUs (AMD EPYC).", "Together these used 18 vCPU-minutes."]}}